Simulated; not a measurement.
{"formula": "Sr5Ru4O15", "space_group": "P-3c1", "property": "band gap", "method": {"name": "HSE06, without phonons or spin–orbit coupling", "program": "dft", "known_error": "In our one test on a magnet of a 4d or 5d metal HSE06's gap was about 2 eV wider than the measured one, and in 44 magnetic insulators of 3d metals it missed by 0.7 eV on average."}, "notes": ["The remaining notes are on the crystal's structure and ground state.", "r²SCAN can choose the wrong magnetic order, or give one to a crystal that really has none."], "caution": "The crystal's structure or ground state is in some doubt; see the notes after the results.", "structure": {"cell": {"a": 5.563, "c": 22.445}, "sites": [["Sr", "2a", 0, 0, 0.25], ["Sr", "4d", "1/3", "2/3", 0.037], ["Sr", "4d", "1/3", "2/3", 0.3567], ["Ru", "4c", 0, 0, 0.0945], ["Ru", "4d", "1/3", "2/3", 0.1992], ["O", "6f", 0.4582, 0, 0.25], ["O", "12g", 0.1258, 0.3377, 0.6529], ["O", "12g", 0.1231, 0.3288, 0.4455]], "relaxed_in": "r²SCAN", "starting_structure": "a guess, made by putting other elements into another crystal's structure, and relaxing or resizing it with learned potentials"}, "values": {"band_gap_eV": 1.81, "gap_type": "direct", "valence_top_at": "M", "conduction_bottom_at": "M", "least_direct_gap_eV": 1.81}, "ground_state": {"method": "r²SCAN", "program": "dft", "energy_above_hull_meV_per_atom": 0, "band_gap_eV": 0.78, "magnetic_order": "antiferromagnetic"}, "notes_on_the_results": {"notes": ["The remaining notes are on the crystal's structure and ground state.", "The ground state leaves out spin–orbit coupling, which is strong on Ru, and can change or remove the moments, and with them the order and any gap."]}, "run_times": {"this_property": ["HSE06 single point with band energies (48 atoms, 16 k-points, bands at 4 k-points, spin-polarised): 2.8 min on 32 vCPUs (AMD EPYC)."]}}